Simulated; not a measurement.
{"title": "Co-reactant's ligand exchange, on α-cristobalite SiO₂(101) with 4.9 single silanols per nm²: first Zr(NEtMe)₄ binds at O–H and loses NEtMe as HNEtMe; and in this step H₂O replaces the grafted group's NEtMe with OH, releasing HNEtMe, helped by one H₂O from the gas, which passes the proton on", "sort": "co-reactant's ligand exchange", "process": "Steps of this sort occur in a co-reactant's half-cycle of atomic layer deposition. These molecules and this surface are one of many combinations that were calculated for comparison, and need not be a working process.", "equation": "O–Zr(NEtMe)₃* + H₂O + H₂O → O–Zr(NEtMe)₂(OH)* + HNEtMe + H₂O", "notation": "A star marks what is bound to the surface. The atoms before a grafted atom count the surface's hydrogens that its ligands have taken, and it may be bonded to more. NEtMe is ethylmethylamido. Energies from the gas include the helping molecule's own adsorption.", "surface": "α-cristobalite SiO₂(101) with 4.9 single silanols per nm², carrying the product of O–H* + Zr(NEtMe)₄ → O–Zr(NEtMe)₃* + HNEtMe. Its Zr atom is bonded to one O and one OH of the face's own", "molecules": ["Zr(NEtMe)₄, tetrakis(ethylmethylamido)zirconium (TEMAZ)", "H₂O, water", "HNEtMe, ethylmethylamine"], "series": [{"series": "on α-cristobalite SiO₂(101) with 4.9 single silanols per nm²: first M(NEtMe)₄ binds at O–H and loses NEtMe as HNEtMe; and in this step H₂O replaces the grafted group's NEtMe with OH, releasing HNEtMe, helped by one H₂O from the gas, which passes the proton on", "what_changes": "the central atom M", "here": "Zr"}, {"series": "on α-cristobalite SiO₂(101) with 4.9 single silanols per nm²: first ZrL₄ binds at O–H and loses L as HL; and in this step H₂O replaces the grafted group's L with OH, releasing HL, helped by one H₂O from the gas, which passes the proton on", "what_changes": "the ligand L", "here": "NEtMe"}, {"series": "on α-cristobalite SiO₂(101) with 4.9 single silanols per nm²: first Zr(NEtMe)₄ binds at O–H and loses NEtMe as HNEtMe; and in this step H₂O replaces the grafted group's NEtMe with OH, releasing HNEtMe, with or without a helper, whose own adsorption counts in energies from the gas", "what_changes": "the helping molecule", "here": "one H₂O from the gas, which passes the proton on"}], "method": {"slab": "The slab was cut from the bulk crystal, with two sheets of tetrahedra. Its lowest layers are held at the bulk's places, and their cut bonds are capped with H. Its top was annealed with the learned potential PET-MAD-S 1.6, and r²SCAN+rVV10 then chose among several forms. The cell has r²SCAN+rVV10's own lattice constants. For this record DFT relaxed all but the 40 held atoms of the slab's 148 (ZrSi₃₂C₉H₃₉N₃O₆₄), in a periodic cell of 12.86 by 12.86 Å at 99° (1.63 nm²) that is 27.5 Å high. Any DFT that went into making the slab beforehand, as for its lattice constants, was done in our DFT code, another plane-wave PAW code.", "dft": "Plane-wave PAW DFT in VASP 6.6.1, with a cutoff of 500 eV, the Γ point alone, Gaussian smearing of 0.01 eV and a dipole correction. Each gas is one molecule in a box, at the same cutoff. The PAW datasets are VASP's C_GW_new, H_GW, N_GW_new, O_GW_new, Si and Zr_sv_GW, whose projectors are applied in real space on slabs. Structures were converged on r²SCAN+rVV10's own forces, to 0.03 eV/Å unless a doubt says otherwise, by our optimiser, in which a learned potential only chooses the next point. Each energy is then a single point from a fresh start, with its total moment held at a whole number. Where a closed shell on a slab had orbitals that polarise easily, or a narrow gap, a start with opposed moments was tried too, and a triplet if that won, if the gap was narrow or, in r²SCAN+rVV10, if one atom had filled and empty levels close together. A molecule with a small gap was tried at other total moments. Other methods began from r²SCAN+rVV10's moments, and on a slab kept an open shell's total. The lowest state is given, and that search can miss a lower one. The values in HSE06-D3(BJ), rev-vdW-DF2 and RPBE are such single points on r²SCAN+rVV10's structures, and not those methods' own minima or saddles. RPBE has no dispersion term, so can put a state that dispersion binds, as it does a large adsorbed molecule, far too high. Short launches in RPBE start each run, seed its spins, and print the charges of r²SCAN+rVV10's orbitals, which they then hold still. Their energies and forces, of which VASP can warn, aren't used.", "search": "Paths were searched with the potential PET-MAD (PET-MAD-S 1.6, learned from r²SCAN without spin), with D3(BJ) added. From 3 choices of reacting atoms it relaxed 246 poses with the bonds half made, tried to climb from 31 of them to saddles, and drove the bonds from 20 other starts, and found 50 paths, repeats included. A second learned potential made 145 further searches for saddles and relaxed 200 poses of the adsorbed gas. 7 of the lowest paths were then tried in DFT. The record gives one that runs downhill from the gas if there is one, and otherwise the lowest, preferring those without side reactions. Each saddle has a negative curvature in DFT, and was followed down on both sides. A lower path, or another reaction altogether, may exist. Any barrier between the gas and the path's start wasn't searched for in DFT.", "clusters": "A value “on a cluster” is the slab's in HSE06-D3(BJ), plus the named method's less HSE06-D3(BJ)'s on C5H29N3O5Si2Zr, which is cut from each structure around the reacting atoms, with H on its 10 cut bonds. A gas is its own cluster. Those runs are PySCF's, all-electron and scalar-relativistic (X2C), with density fitting and no counterpoise correction. The functionals are in x2c-TZVPPall with added diffuse functions, and the VV10 and rVV10 terms are evaluated on densities that were converged without them. Whatever the cluster leaves out, such as most of a molecule's binding by dispersion, stays the hybrid's. As a test of the cut, the change from r²SCAN+rVV10 to HSE06-D3(BJ) in the barrier differs by 0.05 eV between cluster and slab, or 13% of that value. In six other cases, ωB97M-V's values on a cluster lay a mean 0.07 eV (6%) from its values on the whole slab in our DFT code, mostly binding more, and 0.19 eV (25%) for one adsorption.", "zero_point_terms": "They are harmonic, from the vibrations of 20 atoms at and around the reacting bonds, with all the others held. Each is for r²SCAN+rVV10's own states, and needn't suit a method whose value is between others. None is given for a value whose free molecule isn't wholly among those atoms. DFT's are from central differences of 0.03 Å, which soften the turning of an X–H, so that a free H₂'s or HF's reads up to about 200i cm⁻¹. "}, "known_errors": ["This sort of step missed our check against measurements. Against 4 measured apparent activation energies, of silanes with silica's OH and of water with Al–CH₃, with zero-point terms added, r²SCAN+rVV10 was off by 0.27 eV on average (31% of their mean size), and too low in 2. On the same structures the error was 0.26 eV (30%) in HSE06-D3(BJ), 0.28 eV (33%) in rev-vdW-DF2, 0.48 eV (56%) in RPBE. Of 5 differences over 0.3 eV between those cases, r²SCAN+rVV10 had the right sign in 3, and was off by 0.45 eV (55%) on average. One reference was measured in supercritical CO₂, and one is our slope through two measured rates. No barrier of a metal precursor, or on a nitride, was checked. As a rough test of energies, one molecule's ligand exchanges in r²SCAN+rVV10 released this share of a whole cycle's measured heat, which includes the film's condensation: 72% for Al₂O₃. These checks, and any counts of repeated searches, are from calculations in our DFT code, another code. On our DFT code's structures for 81 cases, VASP's barriers and energies differed from that code's by a mean 0.016 eV in r²SCAN+rVV10 (1.4% of their mean size), by 0.009 eV or less in HSE06-D3(BJ) and RPBE (under 1%), and by 0.031 eV in rev-vdW-DF2 (3%). In the 38 quickest of 64 cases that were repeated whole, r²SCAN+rVV10's values differed by a median 0.013 eV (1%). But three of those searches ended with another path or site, and had values up to fourfold, or 1.5 eV, apart.", "In 97 random steps of this kind, searched with one potential, a second search with twice the tries found a path more than 0.1 eV lower, or one with no barrier, in 16, where barriers averaged 0.9 eV. Three slower ones hadn't ended, and neither search can find a mechanism that wasn't among its routes.", "In our DFT code, a finer k-mesh moved barriers and reaction energies by under 0.01 eV on average (under 1%), and by 0.17 eV at most.", "Energies are electronic ones, extrapolated to no smearing, with no zero-point, thermal or entropy terms and no spin–orbit coupling. They hold for this slab and coverage, and the slab's size wasn't varied for this case."], "doubts": ["Some of these results are doubtful; see the notes after them."], "reacting_bonds": {"site_and_mechanism": "at the grafted Zr, with H₂O passing the proton on", "bonds_to_form": ["H150–O152", "H153–N139", "Zr112–O149"], "bonds_to_break": ["O152–H153", "O149–H150"], "bonds_free_to_break_or_stay": ["Zr112–N139"]}, "outcome": "One saddle was found on the path. The path's largest rise is from the path's end to the products apart.", "values": [{"quantity": "barrier, with further reactions", "definition": "The energy of the saddle less that of the adsorbed complex. The path itself starts 0.29 eV above the latter, and no barrier between those two was calculated. It isn't that of the equation as written, since other bonds have changed too (in the saddle, H109–N115 formed).", "eV": {"r²SCAN+rVV10": 0.36, "HSE06-D3(BJ)": 0.54, "rev-vdW-DF2": 0.39, "RPBE": 0.75, "ωB97M-V on a cluster": 0.45}}, {"quantity": "saddle's energy from the gas, with further reactions", "definition": "The energy of the saddle less that of the reactants apart. It's negative where the saddle lies below the gas's level. It isn't that of the equation as written, since other bonds have changed too (in the saddle, H109–N115 formed).", "eV": {"r²SCAN+rVV10": -1.01, "HSE06-D3(BJ)": -0.74, "rev-vdW-DF2": -0.91, "RPBE": 0.15, "ωB97M-V on a cluster": -0.78}}, {"quantity": "reverse barrier, with further reactions", "definition": "The energy of the saddle less that of the path's end. It isn't that of the equation as written, since other bonds have changed too (in the saddle, H109–N115 formed; in the path's end, H109–N115 formed).", "eV": {"r²SCAN+rVV10": 1.11, "HSE06-D3(BJ)": 1.25, "rev-vdW-DF2": 1.13, "RPBE": 1.48, "ωB97M-V on a cluster": 1.31}}, {"quantity": "largest rise, with further reactions", "definition": "Each method's own largest rise from one state to a later one, between the reactants and the products, among the states that it calculated. In r²SCAN+rVV10 it's from the path's end to the products apart. It isn't that of the equation as written, since other bonds have changed too (in the surface after the step, H109–N115 formed; in the path's end, H109–N115 formed).", "eV": {"r²SCAN+rVV10": 0.53, "HSE06-D3(BJ)": 0.54, "rev-vdW-DF2": 0.53, "RPBE": 0.75, "ωB97M-V on a cluster": 0.45}, "agreement": "The slab's 3 methods with dispersion span 0.01 eV, or 2% of r²SCAN+rVV10's value."}, {"quantity": "adsorption energy", "definition": "The energy of the adsorbed complex less that of the reactants apart. It's negative where the gas binds, before it reacts. Only places near the reacting sites were searched.", "eV": {"r²SCAN+rVV10": -1.37, "HSE06-D3(BJ)": -1.29, "rev-vdW-DF2": -1.29, "RPBE": -0.6, "ωB97M-V on a cluster": -1.23}}, {"quantity": "reaction energy, with further reactions", "definition": "The energy of the products apart less that of the reactants apart. It's negative where the step releases energy. The surface after was relaxed from this path's end, and may not be in its lowest form. It isn't that of the equation as written, since other bonds have changed too (in the surface after the step, H109–N115 formed).", "eV": {"r²SCAN+rVV10": -1.59, "HSE06-D3(BJ)": -1.55, "rev-vdW-DF2": -1.51, "RPBE": -2.13, "ωB97M-V on a cluster": -1.69}, "agreement": "The slab's 3 methods with dispersion agree on the sign, and span 0.08 eV, or 5% of r²SCAN+rVV10's value. RPBE, without dispersion, has the same sign as r²SCAN+rVV10."}, {"quantity": "reaction energy to the lowest product found", "definition": "The same equation's energy, to the lowest product of a separate search over sites and conformers, which a learned potential proposed and DFT relaxed. No path to that product was calculated. This case's series take this value. Its route or site, before it relaxed: at the grafted Zr, with H₂O passing the proton on. In it Zr112 is bonded to O98, N127, O149, N139 and O104; O149 is bonded to H151 and Zr112.", "eV": {"r²SCAN+rVV10": -0.62, "HSE06-D3(BJ)": -0.59, "rev-vdW-DF2": -0.59, "RPBE": -1.23}, "agreement": "The slab's 3 methods with dispersion agree on the sign, and span 0.03 eV, or 5% of r²SCAN+rVV10's value. RPBE, without dispersion, has the same sign as r²SCAN+rVV10."}, {"quantity": "reaction energy before anything leaves, with further reactions", "definition": "The energy of the path's end less that of the reactants apart. It isn't that of the equation as written, since other bonds have changed too (in the path's end, H109–N115 formed).", "eV": {"r²SCAN+rVV10": -2.12, "HSE06-D3(BJ)": -2.0, "rev-vdW-DF2": -2.04, "RPBE": -1.34, "ωB97M-V on a cluster": -2.08}}, {"quantity": "desorption energy of what leaves, with further reactions", "definition": "The energy of the products apart less that of the path's end. It includes the surface's relaxation afterwards, and no barrier to it was searched for. It isn't that of the equation as written, since other bonds have changed too (in the surface after the step, H109–N115 formed; in the path's end, H109–N115 formed).", "eV": {"r²SCAN+rVV10": 0.53, "HSE06-D3(BJ)": 0.45, "rev-vdW-DF2": 0.53, "RPBE": -0.8, "ωB97M-V on a cluster": 0.4}, "agreement": "The slab's 3 methods with dispersion agree on the sign, and span 0.08 eV, or 15% of r²SCAN+rVV10's value. RPBE, without dispersion, has the opposite sign to r²SCAN+rVV10."}], "notes": ["No rate is given, since the barrier or the vibrations that were calculated don't support one.", "HSE06-D3(BJ)'s exact exchange is on VASP's coarser grid (PRECFOCK = Fast). "], "states": {"about": "All of these are r²SCAN+rVV10's, unless a key names another method. An atom's number is its place in the cell, and a bonded neighbour is any atom within about 1.3 times the sum of the covalent radii, which at a saddle can be a mere contact. Energies count from the surface before the step, with any arriving gas far away. An imaginary wavenumber is from DFT's curvature along a direction that the optimiser's model gave, so its size is roughly a lower limit. Stiff vibrations are the harmonic ones above 1300 cm⁻¹, of the atoms around the reacting bonds alone. A slab's gap and edges are those of the whole thin slab at its k-points, surface states and underside included, so they aren't the material's own. Where a molecule has no bound empty level, its LUMO is a state of its box. The dipole is the whole cell's, and is positive where its positive end is on top. Bader's charges are from VASP's smooth valence density, in basins that critic2 found, and in tests lay up to 0.23 e from those of our DFT code (about 6% of Si's, and 10% of H's). ", "in_order": [{"state": "the surface before the step", "is": "a minimum", "lengths_Å": {"Zr112–N139": 2.05}, "bonded_neighbours_Å": {"Zr112": "O98 2.01, O104 2.56, N127 2.05, N139 2.05, N115 2.14", "N139": "C140 1.45, C138 1.45, Zr112 2.05"}, "bader_charges_e": {"Zr112": 2.45, "N139": -1.31}, "gap_eV": {"r²SCAN+rVV10": 3.58, "HSE06-D3(BJ)": 4.36}, "band_edges_from_the_vacuum_eV": {"r²SCAN+rVV10": {"highest_filled": -4.76, "lowest_empty": -1.18}, "HSE06-D3(BJ)": {"highest_filled": -5.38, "lowest_empty": -1.03}}, "dipole_e_Å": 0.32}, {"state": "the first arriving gas", "is": "a molecule of H₂O", "lengths_Å": {"O149–H150": 0.96}, "stiff_vibrations_per_cm": [1629, 3778, 3882], "bonded_neighbours_Å": {"O149": "H150 0.96, H151 0.96", "H150": "O149 0.96"}, "bader_charges_e": {"O149": -1.25, "H150": 0.62}, "homo_lumo_gap_eV": {"r²SCAN+rVV10": 7.19, "HSE06-D3(BJ)": 7.95}}, {"state": "the second arriving gas", "is": "a molecule of H₂O", "lengths_Å": {"O152–H153": 0.96}, "stiff_vibrations_per_cm": [1629, 3778, 3882], "bonded_neighbours_Å": {"O152": "H153 0.96, H154 0.96", "H153": "O152 0.96"}, "bader_charges_e": {"O152": -1.25, "H153": 0.62}, "homo_lumo_gap_eV": {"r²SCAN+rVV10": 7.19, "HSE06-D3(BJ)": 7.95}}, {"state": "the adsorbed complex", "is": "a minimum off the path, the lowest that was found with the gas whole, which may lie at another site", "energy_eV": -1.37, "lengths_Å": {"H150–O152": 1.78, "O152–H153": 0.97, "O149–H150": 0.98, "O149–H108": 1.61, "H154–O100": 2.07}, "bonded_neighbours_Å": {"O100": "H103 0.97, Si76 1.64", "H108": "O104 1.01", "O149": "H151 0.97, H150 0.98", "H150": "O149 0.98", "O152": "H153 0.97, H154 0.97", "H153": "O152 0.97", "H154": "O152 0.97"}, "bader_charges_e": {"O100": -1.5, "H108": 0.7, "O149": -1.35, "H150": 0.7, "O152": -1.31, "H153": 0.64, "H154": 0.67, "sum over the atoms from the gas": 0.02}, "gap_eV": {"r²SCAN+rVV10": 3.41, "HSE06-D3(BJ)": 4.16}, "dipole_e_Å": 0.18}, {"state": "the path's start", "is": "a minimum", "energy_eV": -1.08, "lengths_Å": {"H150–O152": 1.65, "H153–N139": 1.77, "Zr112–O149": 2.36, "O152–H153": 1.01, "O149–H150": 1.0, "Zr112–N139": 2.12}, "other_bonds_since_the_reactants": "H109–N115 formed, and O105–H109 parted"}, {"state": "the saddle", "is": "a saddle", "energy_eV": -1.01, "lengths_Å": {"H150–O152": 1.44, "H153–N139": 1.38, "Zr112–O149": 2.28, "O152–H153": 1.16, "O149–H150": 1.06, "Zr112–N139": 2.21}, "angles_deg": {"H153–O152–H150": 81, "O149–H150–O152": 159, "O152–H153–N139": 163, "Zr112–N139–H153": 105, "H150–O149–Zr112": 112, "N139–Zr112–O149": 72}, "imaginary_wavenumber_per_cm": 661, "bonded_neighbours_Å": {"Zr112": "O98 1.99, O149 2.28, O104 2.54, N127 2.02, N139 2.21, N115 2.36", "N139": "C140 1.47, C138 1.48, Zr112 2.21", "O149": "H151 0.96, H150 1.06, Zr112 2.28", "H150": "O149 1.06", "O152": "H154 0.96, H153 1.16", "H153": "O152 1.16"}, "bader_charges_e": {"Zr112": 2.52, "N139": -1.24, "O149": -1.33, "H150": 0.67, "O152": -1.28, "H153": 0.58}, "gap_eV": {"r²SCAN+rVV10": 3.56, "HSE06-D3(BJ)": 4.58}, "dipole_e_Å": 0.73, "other_bonds_since_the_reactants": "H109–N115 formed, and O105–H109 parted"}, {"state": "the path's end", "is": "a minimum", "energy_eV": -2.12, "lengths_Å": {"H150–O152": 0.98, "H153–N139": 1.03, "Zr112–O149": 2.02, "O152–H153": 2.04, "O149–H150": 1.77, "Zr112–N139": 2.39}, "bonded_neighbours_Å": {"Zr112": "O98 1.98, O149 2.02, N127 2.01, N115 2.33, N139 2.39", "N139": "H153 1.03, C140 1.47, C138 1.48, Zr112 2.39", "O149": "H151 0.96, Zr112 2.02", "H150": "O152 0.98", "O152": "H154 0.96, H150 0.98", "H153": "N139 1.03"}, "bader_charges_e": {"Zr112": 2.52, "N139": -1.23, "O149": -1.32, "H150": 0.68, "O152": -1.34, "H153": 0.48}, "gap_eV": {"r²SCAN+rVV10": 3.99, "HSE06-D3(BJ)": 4.99}, "dipole_e_Å": 0.77, "other_bonds_since_the_reactants": "H109–N115 formed, and O104–Zr112 and O105–H109 parted"}, {"state": "the surface after the step", "is": "a minimum", "lengths_Å": {"Zr112–O149": 1.95}, "stiff_vibrations_per_cm": [3623, 3661], "bonded_neighbours_Å": {"Zr112": "O149 1.95, O98 2.03, O105 2.10, N127 2.02, N115 2.44", "O149": "H151 0.97, Zr112 1.95"}, "bader_charges_e": {"Zr112": 2.56, "O149": -1.29}, "gap_eV": {"r²SCAN+rVV10": 4.14, "HSE06-D3(BJ)": 4.91}, "band_edges_from_the_vacuum_eV": {"r²SCAN+rVV10": {"highest_filled": -5.18, "lowest_empty": -1.04}, "HSE06-D3(BJ)": {"highest_filled": -5.82, "lowest_empty": -0.91}}, "dipole_e_Å": 0.46, "other_bonds_since_the_reactants": "O105–Zr112 and H109–N115 formed, and O104–Zr112 and O105–H109 parted"}, {"state": "the first leaving gas", "is": "a molecule of C₃H₉N", "lengths_Å": {"H153–N139": 1.02}, "bonded_neighbours_Å": {"N139": "H153 1.02, C140 1.45, C138 1.46", "H153": "N139 1.02"}, "bader_charges_e": {"N139": -1.12, "H153": 0.38}, "homo_lumo_gap_eV": {"r²SCAN+rVV10": 5.14, "HSE06-D3(BJ)": 5.6}}, {"state": "the second leaving gas", "is": "a molecule of H₂O", "lengths_Å": {"H150–O152": 0.96}, "stiff_vibrations_per_cm": [1632, 3777, 3881], "bonded_neighbours_Å": {"H150": "O152 0.96", "O152": "H150 0.96, H154 0.96"}, "bader_charges_e": {"H150": 0.61, "O152": -1.23}, "homo_lumo_gap_eV": {"r²SCAN+rVV10": 7.19, "HSE06-D3(BJ)": 7.96}}]}, "structures": {"about": "Positions in Å of the reacting groups and the atoms that hold them, with the vacuum along +z. The slab is periodic in its plane, so two bonded atoms may be printed a cell apart. The minima and saddles are r²SCAN+rVV10's.", "the path's start": "O98 1.63 11.32 13.89; O104 4.62 11.87 14.25; Zr112 2.46 11.75 15.66; N115 2.62 14.11 15.76; N127 0.76 11.70 16.75; C137 2.54 7.62 16.67; C138 2.64 8.81 15.73; N139 3.40 9.95 16.28; C140 4.83 9.70 16.36; H141 1.94 6.83 16.21; H142 2.07 7.90 17.61; H143 3.53 7.19 16.88; H144 1.62 9.16 15.50; H145 3.08 8.49 14.78; H146 5.26 9.48 15.37; H147 5.08 8.83 16.98; H148 5.34 10.57 16.79; O149 3.85 12.33 17.47; H150 3.84 11.66 18.21; H151 3.69 13.20 17.86; O152 3.52 10.24 18.99; H153 3.33 9.94 18.05; H154 4.27 9.71 19.29", "the saddle": "O98 1.66 11.33 13.87; O104 4.61 11.89 14.26; Zr112 2.45 11.91 15.60; N115 2.74 14.24 15.72; N127 0.69 11.95 16.58; C137 2.67 7.52 16.41; C138 2.51 8.85 15.69; N139 3.25 9.97 16.31; C140 4.70 9.75 16.31; H141 2.02 6.77 15.94; H142 2.39 7.60 17.47; H143 3.69 7.14 16.34; H144 1.45 9.12 15.67; H145 2.83 8.73 14.65; H146 5.08 9.53 15.31; H147 4.98 8.88 16.93; H148 5.21 10.62 16.74; O149 3.67 12.32 17.48; H150 3.57 11.55 18.21; H151 3.62 13.18 17.91; O152 3.17 10.30 18.80; H153 3.09 10.01 17.68; H154 3.88 9.79 19.19", "the path's end": "O98 1.44 11.28 13.89; O104 4.74 11.55 14.16; Zr112 1.90 11.68 15.77; N115 2.41 13.95 15.96; N127 0.20 11.92 16.80; C137 0.14 7.36 16.41; C138 0.36 8.76 15.86; N139 1.68 9.34 16.22; C140 2.80 8.63 15.58; H141 -0.88 7.04 16.18; H142 0.26 7.35 17.50; H143 0.81 6.63 15.97; H144 -0.40 9.44 16.25; H145 0.28 8.77 14.77; H146 2.78 8.82 14.51; H147 2.77 7.55 15.74; H148 3.74 9.01 15.99; O149 3.54 11.38 16.91; H150 3.31 10.35 18.34; H151 4.42 11.56 16.58; O152 2.83 9.73 18.93; H153 1.81 9.25 17.24; H154 3.49 9.27 19.44"}, "notes_on_the_results": {"doubts": ["By the path's start, H109–N115 formed, and O105–H109 parted too. The equation doesn't show that, and the energies include it.", "One of the potential's lowest adsorbed complexes reacted as DFT relaxed it, by this step or another, so there may be a way with no barrier, or a deeper well before the saddle."]}, "run_times": ["search for the lowest product with the learned potential PET-MAD and D3(BJ), 2 runs (154 to 161 atoms): 699 to 1,404 s each on 16 vCPUs (AMD EPYC, Intel Xeon).", "first guesses at the step's saddles with the learned potential PET-MAD and D3(BJ), 2 runs (154 to 161 atoms): 710 to 846 s each on 16 vCPUs (AMD EPYC, Intel Xeon).", "relaxations with a learned potential, and not DFT, 3 runs (138 to 154 atoms): 36 to 65 s each on one shared H100.", "checks of the proposed structures with the learned potential PET-MAD and D3(BJ), 3 runs (154 to 161 atoms): 88 to 851 s each on 8 vCPUs (AMD EPYC).", "search for the step's paths with the learned potential PET-MAD and D3(BJ) (154 atoms): 5,988 s on 16 vCPUs (Intel Xeon).", "searches for saddles and their ends with a learned potential, and not DFT, 3 runs (154 atoms): 8 to 248 s each on one shared H100.", "single points of a molecule or a capped cluster in HSE06-D3(BJ), ωB97M-V, r²SCAN+rVV10, in a triple-zeta basis, in PySCF, 5 runs (29 to 45 atoms): 269 to 881 s each on 16 vCPUs (AMD EPYC, Intel Xeon).", "single points of a molecule or a capped cluster in HSE06-D3(BJ), ωB97M-V, r²SCAN+rVV10, in a triple-zeta basis, in PySCF, 3 runs (3 to 13 atoms): 14 to 64 s each on 8 vCPUs (AMD EPYC)."]}